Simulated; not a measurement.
{"formula": "(O2)Zn2F5", "space_group": "Cmmm", "property": "relaxed structure and formation energy", "method": {"name": "r²SCAN", "program": "dft", "known_error": "On oxides and halides in our tests, it missed measured formation enthalpies by 0.07 eV per atom and volumes by 1% on average. Its competing phases and elements may have used any of our builds. Put on one zero, their energies agreed within 0.13 meV per atom in nine of ten, but about one magnetic run in fifty ended in another state."}, "notes": ["A learned potential took the relaxation's first steps, and DFT finished it. No distortion of lower symmetry was looked for, except any that an order of spins or orbitals brings, so the crystal may be unstable against one.", "The hull is built from a list of measured and predicted phases of these elements, in the same method. Most of those were relaxed by a learned potential and then loosely by DFT, which in a few left the potential's cell as it was.", "The states at the Fermi level are averaged over about 0.1 eV.", "A label such as F1 counts that element's sites, in the structure's order.", "The formation energy is relative to hcp Zn, O₂ molecules and F₂ molecules.", "Our list of phases has no other structure of this formula, so none was compared.", "r²SCAN can give a metal moments that are too large, or that the real one lacks, and can choose the wrong order."], "caution": "Some of these results are doubtful; see the notes after them.", "values": {"formation_energy_eV_per_atom": -1.706, "energy_above_hull_meV_per_atom": 41, "cohesive_energy_eV_per_atom": 3.15, "band_gap_eV": 0.0, "states_at_fermi_level_per_eV_per_atom": 0.39, "unenhanced_sommerfeld_coefficient_mJ_per_K2_per_mol_of_atoms": 0.92, "density_g_per_cm3": 4.16, "volume_Å3_per_atom": 11.44, "magnetic_order": "ferromagnetic", "kind_of_order_is_decided_in_this_method": true, "net_moment_μB_per_formula_unit": 1.0, "dimensions_of_bonding": 3, "is_polar": false, "nearest_neighbours_Å": {"O–O": 1.15, "Zn–F": 1.96}, "neighbours": {"Zn": "6 F at 1.96 to 2.08 Å [ZnF₆ octahedron, angles 79 to 101°]", "O": "1 O at 1.15 Å", "F1": "2 Zn at 1.96 Å (180° apart)", "F2": "3 Zn (1 at 2.03 and 2 at 2.08 Å)", "F3": "2 Zn at 1.99 Å (173° apart)"}, "shortest_distances_of_other_pairs_Å": {"Zn–Zn": 3.16}, "lowest_mixture_of_other_formulas": [{"formula": "ZnF2", "space_group": "P4_2/mnm", "share_of_atoms": 0.667, "formation_energy_eV_per_atom": -2.591, "structure_is_from": "the Materials Project"}, {"formula": "OF", "space_group": "C2", "share_of_atoms": 0.222, "formation_energy_eV_per_atom": -0.075, "structure_is_from": "Alexandria"}, {"formula": "O2", "space_group": "C2/m", "share_of_atoms": 0.111, "formation_energy_eV_per_atom": -0.028, "structure_is_from": "the Materials Project"}], "energy_above_that_mixture_meV_per_atom": 41}, "structure": {"cell": {"a": 4.084, "b": 12.678, "c": 3.976}, "sites": [["Zn", "4i", 0, 0.1548, 0], ["O", "4j", 0, 0.4546, 0.5], ["F", "2a", 0, 0, 0], ["F", "4i", 0, 0.3149, 0], ["F", "4j", 0, 0.1457, 0.5]], "relaxed_in": "r²SCAN", "before_relaxation": {"source": "a calculated one from the Alexandria database", "space_group": "Cmmm", "cell": {"a": 4.124, "b": 12.932, "c": 4.116}, "sites": [["Zn", "4i", 0, 0.1537, 0], ["O", "4j", 0, 0.4542, 0.5], ["F", "2a", 0, 0, 0], ["F", "4i", 0, 0.314, 0], ["F", "4j", 0, 0.1417, 0.5]]}}, "notes_on_the_results": {"notes": ["Through its 6 F, Zn shares edges with 2 Zn, and corners with 5 Zn (Zn–F–Zn 159 to 180°). That count leaves out O.", "The relaxed crystal is itself among the listed phases, one from Alexandria.", "The crystal's O₂ or O₃ groups have unpaired electrons, which r²SCAN spreads into a band. The superoxides of K, Rb and Cs are really insulators (Kováčik et al., 2012, arXiv:1206.1423), and this crystal may well be one too."]}, "run_times": {"relaxation_and_ground_state": ["The learned potential PET-MAD, first guess at the structure, which DFT may not use (9 atoms): 12 s on 4 vCPUs (Intel Xeon).", "r²SCAN single point, 7 runs: from 7 s (9 atoms, 200 k-points, spin-polarised, light settings) to 24 s (18 atoms, 100 k-points, spin-polarised, light settings) on 4 vCPUs (AMD EPYC), summing to 85 s.", "r²SCAN single point, 3 runs (spin-polarised, light settings): from 7 s (18 atoms, 96 k-points) to 12 s (36 atoms, 48 k-points) on 16 vCPUs (AMD EPYC), summing to 27 s.", "r²SCAN relaxation, 3 runs (spin-polarised): from 9 s (9 atoms, 864 k-points, 2 steps) to 22 s (18 atoms, 432 k-points, 4 steps) on 16 vCPUs (AMD EPYC), summing to 46 s.", "r²SCAN single point with band energies, 3 runs (9 atoms, 864 k-points, spin-polarised): from 10 s (bands at 26 k-points) to 15 s (bands at 352 k-points) on 16 vCPUs (AMD EPYC), summing to 36 s.", "Together these used 36 vCPU-minutes."]}}